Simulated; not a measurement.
{"formula": "TiPd5Ag2", "space_group": "I4/mmm", "property": "relaxed structure and formation energy", "method": {"name": "r²SCAN", "program": "dft", "known_error": "On alloys and other crystals with few anions or none in our tests, it missed measured formation enthalpies by 0.05 eV per atom and volumes by 1.5% on average. Its competing phases and elements may have used any of our builds. Put on one zero, their energies agreed within 0.13 meV per atom in nine of ten, but about one magnetic run in fifty ended in another state."}, "notes": ["A learned potential took the relaxation's first steps, and DFT finished it. No distortion of lower symmetry was looked for, except any that an order of spins or orbitals brings, so the crystal may be unstable against one.", "The hull is built from a list of measured and predicted phases of these elements, in the same method. Most of those were relaxed by a learned potential and then loosely by DFT, which in a few left the potential's cell as it was.", "In our tests the cohesive energies of 22 transition metals missed by 0.4 eV per atom on average, and a compound carries its elements' errors in proportion.", "The states at the Fermi level are averaged over about 0.1 eV.", "A label such as Pd1 counts that element's sites, in the structure's order.", "The formation energy is relative to ω-Ti (lower in r²SCAN than its usual form), fcc Pd (ferromagnetic in r²SCAN, unlike the real metal; the moments lower that metal by about 10 meV per Pd atom) and fcc Ag.", "Our list of phases has no other structure of this formula, so none was compared."], "values": {"formation_energy_eV_per_atom": -0.373, "energy_above_hull_meV_per_atom": 7, "cohesive_energy_eV_per_atom": 4.24, "band_gap_eV": 0.0, "states_at_fermi_level_per_eV_per_atom": 0.39, "unenhanced_sommerfeld_coefficient_mJ_per_K2_per_mol_of_atoms": 0.92, "density_g_per_cm3": 10.71, "volume_Å3_per_atom": 15.43, "magnetic_order": "none", "dimensions_of_bonding": 3, "is_polar": false, "nearest_neighbours_Å": {"Pd–Pd": 2.71, "Ti–Pd": 2.71, "Pd–Ag": 2.83}, "neighbours": {"Ti": "12 Pd (8 at 2.71 and 4 at 2.83 Å) [cuboctahedron]", "Pd1": "8 Pd at 2.71 Å and 4 Ti at 2.83 Å [cuboctahedron]", "Pd2": "2 Ti at 2.71 Å, 6 Pd (2 at 2.71 and 4 at 2.83 Å) and 4 Ag (2 at 2.83 and 2 at 2.86 Å) [cuboctahedron]", "Ag": "8 Pd (4 at 2.83 and 4 at 2.86 Å) and 4 Ag at 2.83 Å [cuboctahedron]"}, "shortest_distances_of_other_pairs_Å": {"Ti–Ag": 3.86}, "lowest_mixture_of_other_formulas": [{"formula": "TiPd5", "space_group": "Cmmm", "share_of_atoms": 0.5, "formation_energy_eV_per_atom": -0.491, "structure_is_by_analogy": true}, {"formula": "PdAg3", "space_group": "P4/mmm", "share_of_atoms": 0.333, "formation_energy_eV_per_atom": -0.075, "structure_is_by_analogy": true}, {"formula": "TiPd3", "space_group": "P6_3/mmc", "share_of_atoms": 0.167, "formation_energy_eV_per_atom": -0.658, "structure_is_from": "the Materials Project"}], "energy_above_that_mixture_meV_per_atom": 7}, "structure": {"cell": {"a": 4.008, "c": 15.36}, "sites": [["Ti", "2a", 0, 0, 0], ["Pd", "2b", 0, 0, 0.5], ["Pd", "8g", 0, 0.5, 0.1184], ["Ag", "4e", 0, 0, 0.2511]], "relaxed_in": "r²SCAN", "before_relaxation": {"source": "a guess, made by putting other elements into a known structure and scaling its cell", "space_group": "I4/mmm", "cell": {"a": 4.022, "c": 15.413}, "sites": [["Ti", "2a", 0, 0, 0], ["Pd", "2b", 0, 0, 0.5], ["Pd", "8g", 0, 0.5, 0.1212], ["Ag", "4e", 0, 0, 0.2513]]}}, "notes_on_the_results": {"notes": ["No lower state came from starting with parallel or opposed spins. The first, coarse run had moments, which died in the relaxation."]}, "run_times": {"relaxation_and_ground_state": ["The learned potential PET-MAD, first guess at the structure, which DFT may not use (8 atoms): 12 s on 4 vCPUs (Intel Xeon).", "r²SCAN single point, 8 runs: from 3 s (8 atoms, 243 k-points, light settings) to 14 s (16 atoms, 144 k-points, spin-polarised, light settings) on 4 vCPUs, summing to 58 s.", "r²SCAN single point, 2 runs (16 atoms, 144 k-points, spin-polarised, light settings): 8 to 11 s each on 16 vCPUs (AMD EPYC).", "r²SCAN relaxation, 2 runs (8 atoms, 400 k-points, spin-polarised, 5 steps): 7 to 8 s each on 16 vCPUs (AMD EPYC).", "r²SCAN single point with band energies (8 atoms, 400 k-points, bands at 172 k-points): 23 s on 4 vCPUs (Intel Xeon).", "Together these used 15 vCPU-minutes."]}}